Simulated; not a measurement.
{"formula": "Rb3Cd2Cl7", "space_group": "I4/mmm", "property": "effective masses", "method": {"name": "r²SCAN+rVV10 without spin–orbit coupling or phonons, as the bare bands' conductivity masses, averaged over each edge's carriers at 300 K", "program": "The DFT code and BoltzTraP2 26.3.1", "known_error": "In our tests against HSE06 with spin–orbit coupling, r²SCAN's mean masses were 8% off for the electrons of 12 semiconductors and 13% off for the holes of nine, which were mostly too light."}, "notes": ["A carrier's mass is the harmonic mean over directions.", "The distance to the next band is the least at one k-point, among the states within 0.1 eV of the edge.", "Coordinates of k are in the reciprocal axes of the conventional cell.", "The remaining notes are on the crystal's structure and ground state.", "The gap of a halide in r²SCAN+rVV10 is typically 25 to 35% too narrow, by our tests."], "structure": {"cell": {"a": 5.178, "c": 26.273}, "sites": [["Rb", "2a", 0, 0, 0], ["Rb", "4e", 0, 0, 0.18], ["Cd", "4e", 0, 0, 0.3999], ["Cl", "2b", 0, 0, 0.5], ["Cl", "4e", 0, 0, 0.3024], ["Cl", "8g", 0, 0.5, 0.095]], "relaxed_in": "r²SCAN+rVV10", "starting_structure": "a calculated one from the Materials Cloud three-dimensional crystals database, as copied in the data set Massive Atomic Diversity"}, "values": {"electron_mass_mₑ": 0.48, "electron_masses_by_direction_mₑ": {"in the ab plane": 0.35, "along c": 1.6}, "electron_density_of_states_mass_mₑ": 0.53, "effective_density_of_conduction_states_at_300_K_per_cm3": 9.7e+18, "conduction_bottom_at": "Γ", "distance_to_the_next_conduction_band_eV": 1.15, "hole_mass_mₑ": 1.9, "hole_masses_by_direction_mₑ": {"in the ab plane": 1.3, "along c": 30}, "hole_density_of_states_mass_mₑ": 11, "effective_density_of_valence_states_at_300_K_per_cm3": 9.5e+20, "valence_top_at": "zone-boundary point k = (0.5, 0, 0.5)", "distance_to_the_next_valence_band_eV": 0.0}, "ground_state": {"method": "r²SCAN+rVV10", "program": "dft", "energy_above_hull_meV_per_atom": 15, "magnetic_order": "none"}, "run_times": {"this_property": ["r²SCAN+rVV10 single point with band energies, 2 runs (12 atoms, 25 k-points): 6 s (bands at 1 k-point) and 16 s (bands at 22 k-points) on 4 vCPUs (AMD EPYC).", "r²SCAN+rVV10 single point with band energies, 5 runs (12 atoms, 25 k-points): from 12 s (bands at 162 k-points) to 21 s (bands at 320 k-points) on 16 vCPUs (AMD EPYC), summing to 81 s.", "BoltzTraP2, band interpolation and Boltzmann transport (12 atoms, 8 bands, 528 irreducible k-points): 11 s on 4 vCPUs (Intel Xeon).", "Together these used 24 vCPU-minutes."]}}